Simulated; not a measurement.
{"formula": "RaCd2Sb2", "space_group": "P-3m1", "property": "electric field gradients and quadrupole couplings", "method": {"name": "r²SCAN+rVV10", "program": "dft", "known_error": "In our tests on 74 crystals, 83 quadrupole couplings of various elements lay typically 10% from the measured ones, and within 25% four times in five, though small ones can be far off."}, "notes": ["The gradients are for atoms at rest. Vzz is the tensor's principal value of largest size. A coupling is the size of eQVzz/h, for the isotope's tabulated quadrupole moment Q (Stone, IAEA, INDC(NDS)-0833, 2021).", "Spin–orbit coupling is left out, which can move the gradients at and beside Sb. In our tests it moved some heavy elements' by next to nothing, and Bi's in Bi₂Se₃ by over half.", "We haven't compared a gradient at Ra with measurement, so the known error doesn't cover it.", "The remaining notes are on the crystal's structure and ground state.", "Nearly all the compounds of Ra from which the hull is built are copies of like elements' compounds, so a missing competing phase is likelier than usual.", "With spin–orbit coupling a gap in r²SCAN+rVV10 is usually too narrow, so it needn't be nearer the real one than the gap without."], "caution": "The crystal's structure or ground state is in some doubt; see the notes after the results.", "structure": {"cell": {"a": 4.819, "c": 8.304}, "sites": [["Ra", "1a", 0, 0, 0], ["Cd", "2d", "1/3", "2/3", 0.3708], ["Sb", "2d", "1/3", "2/3", 0.7294]], "relaxed_in": "r²SCAN+rVV10", "starting_structure": "a guess, made by putting other elements into another crystal's structure, with its cell estimated from like compounds, by learned potentials and a fit to DFT's volumes"}, "values": {"sites": {"Ra": {"Vzz_1e21_V_per_m2": -3.53, "asymmetry": 0.0}, "Cd": {"Vzz_1e21_V_per_m2": 1.62, "asymmetry": 0.0}, "Sb": {"Vzz_1e21_V_per_m2": -5.17, "asymmetry": 0.0, "Vzz_axis": "along c (towards a neighbouring Cd)", "isotope": "121Sb", "quadrupole_coupling_size_MHz": 67.9, "highest_NQR_line_MHz": 20.4}}}, "ground_state": {"method": "r²SCAN+rVV10", "program": "dft", "energy_above_hull_meV_per_atom": 9, "magnetic_order": "none"}, "notes_on_the_results": {"notes": ["By Löwdin's projections, Sb's p orbital along the axis of Vzz holds 1.49 electrons, and the two across it 1.43 each on average. These counts move charge from anions to cations, so they compare only between sites with like neighbours, and to about 0.03 electron. In our tests an imbalance of under 0.2 electron followed the gradient poorly.", "The remaining notes are on the crystal's structure and ground state.", "The crystal lies 9 meV per atom above another structure of this formula, one built by analogy with a form of BaZn₂Sb₂, in space group Pnma.", "In r²SCAN+rVV10, a gap as narrow as this crystal's is often half the real one, or less."]}, "run_times": {"this_property": ["r²SCAN+rVV10 single point with electric field gradients (5 atoms, 288 k-points): 17 s on 4 vCPUs (Intel Xeon).", "r²SCAN+rVV10 single point (5 atoms, 288 k-points): 26 s on 4 vCPUs (Intel Xeon).", "Together these used 2.9 vCPU-minutes."]}}